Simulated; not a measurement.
{"formula": "Li2VF5·H2O", "space_group": "P-1", "property": "band gap", "method": {"name": "HSE06, without phonons or spin–orbit coupling", "program": "dft", "known_error": "In our tests on seven magnetic oxides of Ti or V, HSE06's gap was 0.9 to 2.2 eV wider than the measured one."}, "notes": ["The least direct gap is taken within one spin.", "Excitations within a partly filled d shell can absorb light far below this gap.", "Coordinates of k are in the reciprocal axes of the conventional cell.", "The remaining notes are on the crystal's structure and ground state.", "r²SCAN+U can choose the wrong magnetic order, or give one to a crystal that really has none."], "caution": "The crystal's structure or ground state is in some doubt; see the notes after the results.", "values": {"band_gap_eV": 3.7, "gap_type": "indirect, but nearly direct", "valence_top_at": "zone-boundary point k = (0, 0.5, 0)", "conduction_bottom_at": "zone-boundary point k = (0.5, 0.5, 0)", "least_direct_gap_eV": 3.71, "least_direct_gap_at": "zone-boundary point k = (0, 0.5, 0)", "sizes_of_the_largest_moments_within_atomic_spheres_μB": {"V": 1.52}}, "structure": {"cell": {"a": 5.199, "b": 5.736, "c": 7.783, "alpha": 86.65, "beta": 86.16, "gamma": 71.24}, "sites": [["Li", "2i", 0.172, 0.2768, 0.0412], ["Li", "2i", 0.2541, 0.1936, 0.4305], ["V", "2i", 0.2959, 0.7366, 0.2507], ["O", "2i", 0.469, 0.6357, 0.7102], ["H", "2i", 0.3123, 0.6699, 0.6376], ["H", "2i", 0.4011, 0.7141, 0.8198], ["F", "2i", 0.0592, 0.6069, 0.1342], ["F", "2i", 0.0915, 0.0929, 0.2238], ["F", "2i", 0.1085, 0.7012, 0.4669], ["F", "2i", 0.4657, 0.151, 0.6276], ["F", "2i", 0.4723, 0.7649, 0.0298]], "relaxed_in": "r²SCAN+U (U = 1 eV on V)", "starting_structure": "a calculated one from the Alexandria database"}, "ground_state": {"method": "r²SCAN+U", "program": "dft", "energy_above_hull_meV_per_atom": 25, "band_gap_eV": 1.94, "magnetic_order": "ferromagnetic", "kind_of_order_is_decided_in_this_method": false}, "notes_on_the_results": {"notes": ["Both edges belong to the majority spin.", "The remaining notes are on the crystal's structure and ground state.", "Started from a learned potential's guess instead, DFT relaxes the crystal into another form, with space group P-1 and 9.91 Å³ per atom, which is 5 meV per atom lower.", "The magnetic order is undecided, since the lowest states are too close to rank with confidence."]}, "run_times": {"this_property": ["HSE06 single point with band energies (22 atoms, 32 k-points, bands at 5 k-points, spin-polarised): 50 s on 16 vCPUs (Intel Xeon)."]}}